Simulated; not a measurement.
{"formula": "Zr6FeP2", "space_group": "P-62m", "property": "relaxed structure and formation energy", "method": {"name": "r²SCAN", "program": "dft", "known_error": "On magnetic metals in our tests, it missed measured formation enthalpies by 0.08 eV per atom and volumes by 2% on average. Its competing phases and elements may have used any of our builds. Put on one zero, their energies agreed within 0.13 meV per atom in nine of ten, but about one magnetic run in fifty ended in another state."}, "notes": ["A learned potential took the relaxation's first steps, and DFT finished it. No distortion of lower symmetry was looked for, except any that an order of spins or orbitals brings, so the crystal may be unstable against one.", "The hull is built from a list of measured and predicted phases of these elements, in the same method. Most of those were relaxed by a learned potential and then loosely by DFT, which in a few left the potential's cell as it was.", "In our tests the cohesive energies of 22 transition metals missed by 0.4 eV per atom on average, and a compound carries its elements' errors in proportion.", "The states at the Fermi level are averaged over about 0.1 eV.", "A label such as Zr1 counts that element's sites, in the structure's order.", "The formation energy is relative to ω-Zr (lower in r²SCAN than its usual form), ferromagnetic bcc Fe and black P (measured enthalpies usually start from red P or else from white P, which lies higher).", "Our list of phases has no other structure of this formula, so none was compared.", "r²SCAN puts the magnetic metals Cr, Fe and Co too low in energy beside many of their compounds, so one that has been made can seem unstable, most of all where that element is among its competing phases. In our tests, the formation energies of CoSb, Co₂P, Zr₂Co, HfCo₂, FeGe, FeSi and Cr₃Si lay about 0.1 to 0.2 eV per atom above measured ones, but those of Pt's alloys with Cr or Fe (CrPt₃, FePt, FePt₃ and Fe₃Pt) lay about as far below.", "r²SCAN can give a metal moments that are too large, or that the real one lacks, and can choose the wrong order."], "structure": {"cell": {"a": 7.329, "c": 3.626}, "sites": [["Zr", "3f", 0.4191, 0, 0], ["Zr", "3g", 0.7501, 0, 0.5], ["Fe", "1a", 0, 0, 0], ["P", "2d", "1/3", "2/3", 0.5]], "relaxed_in": "r²SCAN", "before_relaxation": {"source": "a calculated one from the Alexandria database", "space_group": "P-62m", "cell": {"a": 7.389, "c": 3.557}, "sites": [["Zr", "3f", 0.4178, 0, 0], ["Zr", "3g", 0.7493, 0, 0.5], ["Fe", "1a", 0, 0, 0], ["P", "2d", "1/3", "2/3", 0.5]]}}, "values": {"formation_energy_eV_per_atom": -0.773, "energy_above_hull_meV_per_atom": 88, "cohesive_energy_eV_per_atom": 5.84, "band_gap_eV": 0.0, "states_at_fermi_level_per_eV_per_atom": 0.67, "unenhanced_sommerfeld_coefficient_mJ_per_K2_per_mol_of_atoms": 1.57, "density_g_per_cm3": 6.55, "volume_Å3_per_atom": 18.74, "magnetic_order": "antiferromagnetic", "kind_of_order_is_decided_in_this_method": true, "net_moment_μB_per_formula_unit": 0.0, "dimensions_of_bonding": 3, "is_polar": false, "nearest_neighbours_Å": {"Zr–Fe": 2.58, "Zr–P": 2.8}, "neighbours": {"Zr1": "4 P at 2.85 Å, 8 Zr (2 at 3.03, 4 at 3.23 and 2 at 3.63 Å) and 1 Fe at 3.07 Å", "Zr2": "2 Fe at 2.58 Å, 2 P at 2.80 Å and 10 Zr (8 at 3.03 to 3.23 and 2 at 3.63 Å)", "Fe": "9 Zr (6 at 2.58 and 3 at 3.07 Å)", "P": "9 Zr (3 at 2.80 and 6 at 2.85 Å)"}, "shortest_distances_of_other_pairs_Å": {"Fe–Fe": 3.63}, "lowest_mixture_of_other_formulas": [{"formula": "Zr3P", "space_group": "P4_2/n", "share_of_atoms": 0.711, "formation_energy_eV_per_atom": -0.944, "structure_is_from": "the Materials Project"}, {"formula": "ZrFe2", "space_group": "Fd-3m", "share_of_atoms": 0.167, "formation_energy_eV_per_atom": -0.199, "structure_is_from": "the Materials Project"}, {"formula": "Zr7P4", "space_group": "C2/m", "share_of_atoms": 0.122, "formation_energy_eV_per_atom": -1.286, "structure_is_from": "the Materials Project"}], "energy_above_that_mixture_meV_per_atom": 88}, "notes_on_the_results": {"notes": ["Through its 4 P, Zr1 shares edges with 8 Zr, and corners with 16 Zr (Zr–P–Zr 70 to 140°). Through its 2 P, Zr2 shares edges with 2 Zr, and corners with 12 Zr (Zr–P–Zr 70 to 140°). That count leaves out Fe.", "The relaxed crystal is itself among the listed phases, one built by analogy with a form of Zr₆FeSb₂."]}, "run_times": {"relaxation_and_ground_state": ["The learned potential PET-OMat, first guess at the structure, which DFT may not use (9 atoms): 11 s on 4 vCPUs (AMD EPYC).", "r²SCAN single point, 13 runs (9 atoms): from 11 s (297 k-points, light settings) to 63 s (672 k-points, spin-polarised) on 4 vCPUs (AMD EPYC), summing to 6.2 min.", "r²SCAN single point, 10 runs (spin-polarised): from 16 s (18 atoms, 150 k-points, light settings) to 1.7 min (36 atoms, 144 k-points, light settings) on 16 vCPUs (AMD EPYC), summing to 5.8 min.", "r²SCAN relaxation, 2 runs (spin-polarised): 19 s (9 atoms, 275 k-points, 7 steps) and 34 s (18 atoms, 150 k-points, 4 steps) on 16 vCPUs (AMD EPYC).", "r²SCAN single point with band energies (18 atoms, 336 k-points, bands at 147 k-points, spin-polarised): 1.9 min on 16 vCPUs (AMD EPYC).", "Together these used 2.7 vCPU-hours."]}}